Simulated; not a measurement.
{"formula": "Rb2Ho2HfS6", "space_group": "C2/m", "property": "effective masses", "method": {"name": "r²SCAN+rVV10 without spin–orbit coupling or phonons, as the bare bands' conductivity masses, averaged over each edge's carriers at 300 K", "program": "Our DFT code and BoltzTraP2 26.3.1", "known_error": "We have no test with 4f electrons in the core, and in our tests against HSE06 with spin–orbit coupling, r²SCAN's mean masses were 8% off for the electrons of 12 semiconductors and 13% off for the holes of nine, which were mostly too light."}, "notes": ["A carrier's mass is the harmonic mean over directions.", "The distance to the next band is the least at one k-point, among the states within 0.1 eV of the edge.", "Real 4f levels, which are left out, can lie within the gap, and then take the place of a band edge.", "Coordinates of k are in the reciprocal axes of the conventional cell.", "The remaining notes are on the crystal's structure and ground state.", "Ho is calculated as trivalent, with its 4f electrons held in the core, so their moment and levels are left out. Its PAW file is pslibrary's, regenerated with an added f projector that was set by agreement with VASP.", "The gap in r²SCAN+rVV10 is usually too narrow, but the 4f levels that are left out, above all Pr's and Tb's, can really lie inside a wide gap, and make the real one narrower still."], "values": {"electron_mass_mₑ": 0.67, "electron_masses_by_direction_mₑ": {"along b": 0.38, "at 15° from the normal to the bc plane": 0.81, "at 15° from c": 1.6}, "electron_density_of_states_mass_mₑ": 0.93, "effective_density_of_conduction_states_at_300_K_per_cm3": 2.2e+19, "conduction_bottom_at": "zone-boundary point k = (0, 1, 0)", "distance_to_the_next_conduction_band_eV": 0.46, "hole_mass_mₑ": 0.83, "hole_masses_by_direction_mₑ": {"along b": 0.54, "along a": 0.58, "normal to the ab plane": 21}, "hole_density_of_states_mass_mₑ": 1.9, "effective_density_of_valence_states_at_300_K_per_cm3": 6.4e+19, "valence_top_at": "Γ", "distance_to_the_next_valence_band_eV": 0.0}, "structure": {"cell": {"a": 6.733, "b": 11.593, "c": 8.088, "beta": 106.61}, "sites": [["Rb", "4g", 0, 0.1707, 0], ["Ho", "4h", 0, 0.3334, 0.5], ["Hf", "2c", 0, 0, 0.5], ["S", "4i", 0.2514, 0, 0.3138], ["S", "8j", 0.223, 0.158, 0.6872]], "relaxed_in": "r²SCAN+rVV10", "starting_structure": "a calculated one from the Alexandria database"}, "ground_state": {"method": "r²SCAN+rVV10", "program": "our DFT code", "energy_above_hull_meV_per_atom": 0, "magnetic_order_without_4f_moments": "none"}, "run_times": {"this_property": ["Our DFT code, r²SCAN+rVV10 single point with band energies, 5 runs (11 atoms, 32 k-points): from 10 s (bands at 55 k-points) to 34 s (bands at 320 k-points) on 16 vCPUs, summing to 97 s.", "Our DFT code, r²SCAN+rVV10 single point with band energies (11 atoms, 32 k-points, bands at 22 k-points): 21 s on 4 vCPUs (Intel Xeon).", "BoltzTraP2, band interpolation and Boltzmann transport (11 atoms, 6 bands, 601 irreducible k-points): 38 s on 4 vCPUs (AMD EPYC).", "Together these used 30 vCPU-minutes."]}}